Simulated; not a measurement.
{"formula": "CsAgPmCl5", "space_group": "C2/c", "property": "band gap", "method": {"name": "HSE06, without phonons or spin–orbit coupling", "program": "our DFT code"}, "notes": ["Real 4f levels can lie within the gap, and absorb light below it.", "The remaining notes are on the crystal's structure and ground state.", "Pm is calculated as trivalent, with its 4f electrons held in the core, so their moment and levels are left out. Its PAW file is pslibrary's, regenerated with an added f projector that was set by agreement with VASP."], "structure": {"cell": {"a": 8.626, "b": 12.42, "c": 10.103, "beta": 106.6}, "sites": [["Cs", "4e", 0, 0.3531, 0.25], ["Ag", "4e", 0, 0.6727, 0.25], ["Pm", "4a", 0, 0, 0], ["Cl", "4e", 0, 0.0788, 0.25], ["Cl", "8f", 0.104, 0.1988, 0.5929], ["Cl", "8f", 0.1885, 0.4331, 0.955]], "relaxed_in": "r²SCAN+rVV10", "starting_structure": "a calculated one from the Alexandria database"}, "values": {"band_gap_eV": 4.69, "gap_type": "direct", "valence_top_at": "Γ", "conduction_bottom_at": "Γ", "least_direct_gap_eV": 4.69}, "ground_state": {"method": "r²SCAN+rVV10", "program": "our DFT code", "energy_above_hull_meV_per_atom": 71, "band_gap_eV": 3.66, "magnetic_order_without_4f_moments": "none"}, "notes_on_the_results": {"on_the_method": {"known_error": "In our tests on ten ionic halides to which it gave 4 to 6 eV, HSE06 was 1.1 to 2.6 eV narrower than the measured band gap."}}, "run_times": {"this_property": ["Our DFT code, HSE06 single point with band energies (16 atoms, 12 k-points, bands at 5 k-points): 9.4 min on 16 vCPUs (AMD EPYC)."]}}